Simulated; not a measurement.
{"formula": "UP2S7", "space_group": "Fddd", "property": "surface energy and band edges", "of": {"face": "(1 1 3)", "termination": "S (out of PS), with half a plane of S at 0.24 Å, S at 0.57 Å, half a plane of S at 0.84 Å, P (out of PS) at 1.06 Å and S at 1.24 Å beneath it as cut"}, "method": {"name": "r²SCAN+rVV10 on a slab", "program": "dft"}, "notes": ["The cut isn't flat, but goes round some atoms.", "The cut breaks 2.4 U–S (2.81 to 2.93 Å) and 1.2 P–S (2.12 Å) bonds per nm², for the two new faces together.", "The slab is bare and stoichiometric. A learned potential (PET-OMat) chose its cut and starting positions, from which r²SCAN+rVV10 relaxed it, with its middle held.", "The values leave out spin–orbit coupling.", "The remaining notes are on the crystal's structure and ground state.", "A partly filled 5f shell has several states in r²SCAN, and a calculation can end in one that is up to 0.1 eV per atom above the lowest, with another gap and another ranking of the magnetic orders.", "The ground state's moments on uranium are the spins alone, without the orbital moments that spin–orbit coupling brings. The real moments on uranium, and their order, may be quite different, or they may vanish.", "r²SCAN puts the filled 5f levels of uranium too high and the empty ones too low, so the real gap may be much wider than r²SCAN's.", "With spin–orbit coupling a gap in r²SCAN+rVV10 is usually too narrow, so it needn't be nearer the real one than the gap without.", "r²SCAN+rVV10 can choose the wrong magnetic order, or give one to a crystal that really has none."], "caution": "Some of these results are doubtful; see the notes after them.", "values": {"surface_energy_J_per_m2": null, "ionisation_energy_eV": null, "electron_affinity_eV": null}, "structure": {"origin_choice": 2, "cell": {"a": 8.973, "b": 15.101, "c": 30.355}, "sites": [["U", "16g", 0.125, 0.125, 0.0137], ["P", "32h", 0.1166, 0.3188, 0.0692], ["S", "16f", 0.125, 0.4027, 0.125], ["S", "32h", 0.0352, 0.2773, 0.4232], ["S", "32h", 0.0662, 0.0063, 0.9431], ["S", "32h", 0.0879, 0.3427, 0.73]], "relaxed_in": "r²SCAN+rVV10", "starting_structure": "a measured one from the Crystallography Open Database", "slab": {"atoms": 80, "thickness_A": 12.3, "surface_cell": {"a": 8.78, "b": 19.18, "gamma": 84.3}}}, "ground_state": {"method": "r²SCAN+rVV10", "program": "dft", "energy_above_hull_meV_per_atom": 0, "magnetic_order": "ferromagnetic", "kind_of_order_is_decided_in_this_method": false}, "notes_on_the_results": {"notes": ["The slab, or the cell that it's set against, may not have kept the crystal's state of spins and orbitals, since the slab has under a quarter of that cell's gap. So its figures are unreliable, and none is given as a value.", "The remaining notes are on the crystal's structure and ground state.", "The magnetic order is undecided, since the lowest states are too close to rank with confidence.", "The gap depends on the order: in r²SCAN+rVV10 and on the same k-points, another state, with opposed spins and no net moment, has a gap that is 0.07 eV wider.", "The ground state's band edges weren't searched for again with spin–orbit coupling, so its gap with that may be too wide."], "on_the_method": {"known_error": "None applies, since it gives no value."}}, "run_times": {"this_property": ["The learned potential PET-OMat, first guess at the structure, which DFT may not use (40 atoms): 9 s on 4 vCPUs (Intel Xeon).", "The learned potential PET-OMat, screening and relaxations of candidate slabs, 4 runs: from 1.9 min (at most 96 atoms, 1 face) to 17 min (at most 200 atoms, 9 faces) on 16 vCPUs, summing to 24 min.", "r²SCAN+rVV10 relaxation in a fixed cell, 12 runs (spin-polarised, cell with vacuum): from 1.8 min (40 atoms, 9 k-points, 8 steps) to 30 min (120 atoms, 6 k-points, 11 steps) on 16 vCPUs, summing to 1.9 h.", "r²SCAN+rVV10 single point, 21 runs (spin-polarised): from 42 s (40 atoms, 4 k-points, cell with vacuum) to 14 min (120 atoms, 8 k-points, cell with vacuum) on 16 vCPUs, summing to 71 min.", "r²SCAN+rVV10 single point with band energies, 7 runs (spin-polarised): from 16 s (40 atoms, 9 k-points, bands at 1 k-point) to 21 min (120 atoms, 8 k-points, bands at 17 k-points, cell with vacuum) on 16 vCPUs, summing to 53 min.", "HSE06 single point, with its SCF unconverged, 4 runs (spin-polarised): from 4.3 min (40 atoms, 9 k-points) to 36 min (80 atoms, 4 k-points, cell with vacuum) on 32 vCPUs (Intel Xeon), summing to 88 min.", "HSE06 single point, with its SCF unconverged (40 atoms, 4 k-points, spin-polarised, cell with vacuum): 7.3 min on 16 vCPUs (Intel Xeon).", "HSE06 single point, 3 runs (spin-polarised): from 11 min (40 atoms, 9 k-points) to 4.8 h (80 atoms, 2 k-points, cell with vacuum) on 32 vCPUs, summing to 5.2 h.", "HSE06 single point, 2 runs (40 atoms, 4 k-points, spin-polarised, cell with vacuum): 2.6 to 3.5 h each on 16 vCPUs (Intel Xeon).", "PBEsol+U single point, 2 runs (40 atoms, 3 k-points, spin-polarised): 27 to 81 s each on 4 vCPUs (AMD EPYC).", "PBEsol+U search for the lowest filling of the orbitals (40 atoms, 3 k-points, spin-polarised, light settings): 4.3 min on 4 vCPUs (AMD EPYC).", "HSE06 single point, out of memory, 2 runs (80 atoms, 4 k-points, spin-polarised, cell with vacuum): 15 to 36 s each on 16 vCPUs (Intel Xeon).", "Together these used 384 vCPU-hours.", "These runs were for 6 cuts of its faces together."]}}